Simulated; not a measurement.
{"layers_of": "N(CH3)2", "formula": "C2H6N", "series": "Only the coverage changes.", "face": "Ti₅Si₃(0001)", "about": "Part of a network of reactions for the thermal atomic layer deposition of Ti5Si3 on itself. The slab was cut from the crystal at rev-vdW-DF2's lattice (a = 7.444, c = 5.105 Å), and is 7.7 Å thick, with its lowest 53% of atoms held and Si and Ti outermost. In rev-vdW-DF2 it had the lowest surface energy of 13 endings of 3 low-index faces that aren't polar, each in its smallest cell, at chemical potentials midway between those of the film's equilibria with its two neighbouring solids. It's a magnet in rev-vdW-DF2, with up to 0.3 μB on an atom, and the learned potentials that proposed its structures take no spin. In rev-vdW-DF2's tests of this slab with Cl, CO and an adatom, a finer k-mesh than the energies' moved an energy of adsorption by up to 0.005 eV (0.2%), and more held layers by 0.08 eV (3.8%), where the percentages are of those energies' mean size. The moments lie in the slab's held underside, and the calculated crystal has none. They vary by a few μB a cell with the method and the k-mesh, at little cost in energy. r²SCAN+rVV10 would make the clean slab a stronger magnet, and 10 meV an atom lower than without spin, but that state isn't used.", "method": "Plane-wave PAW DFT in our DFT code. rev-vdW-DF2 made the structures and vibrations, from starts that learned potentials proposed, and r²SCAN+rVV10, optB88-vdW and RPBE are single points on those structures. optB88-vdW is close kin to rev-vdW-DF2, so their agreement shows little. RPBE has no dispersion, so it binds large fragments too weakly, to the slab and to each other. A star marks what is adsorbed. Energies are electronic, with no zero-point energy unless they say so. PET-MAD ran with D3 dispersion. The slab is Ti54Si36, with its lowest 48 atoms held, in a cell of 1.44 nm² by 25 Å, with a dipole correction. Its k-mesh is 2×2 shifted for structures and 3×3 shifted for energies, which are extrapolated from a Gaussian smearing of 0.2 eV. Each energy had a search for lower electronic states. rev-vdW-DF2's also tested for a magnet, and the other methods have spin only where it found one. Each layer is the lowest that was found with every copy whole and touching the slab, and with no atom of the slab over about 1.8 Å from its site. It has to repeat with the cell, so an order that doesn't fit is missed. Copies may not come within bonding distance, of about 1.25 single bonds, except by metal, Si or B atoms, or as bare P. Nothing here tests a layer against breaking up, or against a compound of the film.", "known_errors": ["Against 9 binding energies of H, O and small molecules on Ru, Rh and Ir, derived from measurements, the mean absolute error was 0.33 eV (29% of the mean size) in rev-vdW-DF2, 0.49 (43%) in r²SCAN+rVV10, 0.33 (29%) in optB88-vdW and 0.29 (25%) in RPBE. In rev-vdW-DF2, all of them were too strong. RPBE's error is mostly that of NH₃ and two alkanes, which it binds too weakly or not at all. In rev-vdW-DF2, 7 differences between them of over 0.2 eV (0.61 on average) were 25% off, and 100% had the right sign. So rev-vdW-DF2 missed our pass mark (0.2 eV and 25%, with differences under 50% off and 85% right in sign). Trends between faces are barely tested. No measured case had a halogen, a precursor or a large ligand, or was on Mo or a compound.", "Against the 7 densest layers seen in vacuum on Ru and Rh, the mean absolute error was 0.10 of a layer (17% of the mean size) in rev-vdW-DF2, 0.14 (23%) in r²SCAN+rVV10, 0.10 (17%) in optB88-vdW and 0.08 (14%) in RPBE. Ours end where one more molecule binds by under 30 kT, partly at assumed temperatures, and Cl's and Br's were 56% and 31% too dense in rev-vdW-DF2, though slow sticking may limit the measured ones. Against 2 measured falls of binding with coverage on Ru, the mean absolute error was 0.18 eV (41% of the mean size) in rev-vdW-DF2, 0.15 (34%) in r²SCAN+rVV10, 0.18 (40%) in optB88-vdW and 0.07 (16%) in RPBE. So rev-vdW-DF2 met our pass mark (20% in the layers, and 0.2 eV and 50% in the falls). No measured case was of a large ligand, or on Mo or a compound.", "For 42 random fragments and faces, a search twice as long from another seed differed by 0.010 eV a copy on average over 216 counts (4% of their mean change with coverage), and 0.24 at worst, where no atom of the slab had moved by over 0.8 Å. Where one had, it was 0.037 eV a copy on average over 69 counts (11% of their mean change with coverage), and 0.23 at worst.", "In 54 random cases with no spin in the narrower cells, VASP's r²SCAN+rVV10 gave the changes in a copy's mean energy with coverage within 0.011 eV of this program's on average (2.4% of their mean size), and 0.05 eV at worst."], "search": "At each count the learned potential PET-MAD began 48 to 112 relaxations, of ordered and random arrangements and of changes to the lowest. Another learned potential also ranked the lowest, with short anneals. DFT relaxed up to 4 of each count, and a lower one may exist.", "reaction": "2 CH4(g) + NH3(g) → N(CH3)2* + 2.5 H2(g)", "how_to_read": "A further copy's energy is the mean for those added since the row before. Structures have z from the clean slab's highest atom, and leave out H. Distances between copies leave out H.", "clean_face_in_rev-vdW-DF2": {"sides_Å": [[12.89, 0.0], [-6.45, 11.17]], "repeats_of_its_smallest_cell": 3, "work_function_eV": 4.54, "highest_atoms_Å": "Ti 4.30 7.44 -1.13; Ti 4.30 0.00 -1.13; Ti -2.15 3.72 -1.13; Ti 2.15 3.72 -1.13; Ti -4.30 7.44 -1.14; Ti 8.60 0.00 -1.13; Ti 0.00 5.57 -0.20; Ti 6.45 9.29 -0.20; Ti 6.45 1.84 -0.20; Ti 4.82 4.66 -0.20; Ti -1.62 8.38 -0.20; Ti 11.27 0.94 -0.21; Ti 1.63 8.38 -0.20; Ti 1.63 0.94 -0.20; Ti 8.08 4.66 -0.20; Si 0.00 2.87 0.00; Si 6.45 6.60 0.00; Si 0.00 10.32 0.00; Si 2.49 6.01 0.00; Si -3.96 9.73 0.00; Si 8.94 2.28 0.00; Si 3.96 9.73 0.00; Si 3.96 2.28 0.00; Si -2.49 6.01 0.00"}, "layers": [{"copies": 1, "per_nm²": 0.7, "each_further_copy_eV": {"rev-vdW-DF2": 0.19, "r²SCAN+rVV10": 0.31, "optB88-vdW": 0.21, "RPBE": 1.64, "range": "1.45 eV, 247% of their mean size (0.12 eV without RPBE)", "signs": "agree"}, "in_rev-vdW-DF2": {"copies_by_their_bonds": {"C to 1 Ti (×2); H to 1 Ti (×2); N to 3 Ti": 1}, "bonds_to_the_slab_Å": {"C–Ti": "2.46", "H–Ti": "2.05", "N–Ti": "2.18 to 2.35"}, "mean_bader_charge_e": -0.66, "work_function_eV": 3.94, "moment_of_the_cell_μB": {"clean": 2.07, "with_it": 0.73}, "largest_move_of_a_slab_atom_Å": 0.24, "structure_Å": "C 6.10 2.59 2.18; N 6.35 3.78 1.33; C 7.26 4.60 2.18"}}, {"copies": 2, "per_nm²": 1.4, "each_further_copy_eV": {"rev-vdW-DF2": 0.22, "r²SCAN+rVV10": 0.35, "optB88-vdW": 0.22, "RPBE": 1.67, "range": "1.45 eV, 236% of their mean size (0.13 eV without RPBE)", "signs": "agree"}, "mean_of_all_copies_eV": {"rev-vdW-DF2": 0.2, "r²SCAN+rVV10": 0.33, "optB88-vdW": 0.21, "RPBE": 1.65}, "in_rev-vdW-DF2": {"copies_by_their_bonds": {"C to 1 Ti (×2); H to 1 Ti (×2); N to 3 Ti": 2}, "bonds_to_the_slab_Å": {"C–Ti": "2.46 to 2.47", "H–Ti": "2.05", "N–Ti": "2.19 to 2.36"}, "to_the_nearest_other_copy_Å": "5.45", "mean_bader_charge_e": -0.69, "work_function_eV": 3.43, "moment_of_the_cell_μB": {"clean": 2.07, "with_it": 2.66}, "largest_move_of_a_slab_atom_Å": 0.24, "structure_Å": "C 6.10 2.58 2.18; N 6.36 3.77 1.33; C 7.27 4.59 2.18; C -1.16 0.28 2.19; N 0.00 -0.10 1.35; C 1.16 0.28 2.19"}}, {"copies": 3, "per_nm²": 2.1, "each_further_copy_eV": {"rev-vdW-DF2": 0.39, "r²SCAN+rVV10": 0.55, "optB88-vdW": 0.4, "RPBE": 1.86, "range": "1.47 eV, 184% of their mean size (0.16 eV without RPBE)", "signs": "agree"}, "mean_of_all_copies_eV": {"rev-vdW-DF2": 0.27, "r²SCAN+rVV10": 0.41, "optB88-vdW": 0.28, "RPBE": 1.72}, "in_rev-vdW-DF2": {"copies_by_their_bonds": {"C to 1 Ti (×2); H to 1 Ti (×2); N to 3 Ti": 3}, "bonds_to_the_slab_Å": {"C–Ti": "2.47", "H–Ti": "2.04 to 2.06", "N–Ti": "2.20 to 2.36"}, "to_the_nearest_other_copy_Å": "5.45 to 5.46", "mean_bader_charge_e": -0.71, "work_function_eV": 2.98, "moment_of_the_cell_μB": {"clean": 2.07, "with_it": 1.27}, "largest_move_of_a_slab_atom_Å": 0.2, "structure_Å": "C 5.29 4.02 2.20; N 6.45 3.63 1.36; C 7.61 4.01 2.20; C 6.77 10.01 2.20; N 6.52 11.21 1.36; C 5.61 12.02 2.20; C 0.84 8.30 2.20; N -0.08 7.49 1.36; C -0.32 6.29 2.20"}}, {"copies": 4, "per_nm²": 2.8, "each_further_copy_eV": {"rev-vdW-DF2": 0.98, "r²SCAN+rVV10": 1.26, "optB88-vdW": 0.83, "RPBE": 2.24, "range": "1.41 eV, 106% of their mean size (0.43 eV without RPBE)", "signs": "agree"}, "mean_of_all_copies_eV": {"rev-vdW-DF2": 0.44, "r²SCAN+rVV10": 0.62, "optB88-vdW": 0.41, "RPBE": 1.85}, "in_rev-vdW-DF2": {"copies_by_their_bonds": {"C to 1 Ti (×2); H to 1 Ti (×2); N to 3 Ti": 3, "N to 1 Si and 1 Ti": 1}, "bonds_to_the_slab_Å": {"C–Ti": "2.45 to 2.50", "H–Ti": "2.04 to 2.07", "N–Si": "1.91", "N–Ti": "2.18 to 2.36"}, "to_the_nearest_other_copy_Å": "3.29 to 4.43", "mean_bader_charge_e": -0.72, "work_function_eV": 2.9, "moment_of_the_cell_μB": {"clean": 2.07, "with_it": 1.21}, "largest_move_of_a_slab_atom_Å": 0.44, "structure_Å": "C 6.26 2.49 2.21; N 6.46 3.71 1.40; C 7.42 4.50 2.21; C -0.42 6.34 2.21; N -0.13 7.52 1.36; C 0.74 8.36 2.21; C 1.17 0.29 2.21; N 0.01 -0.09 1.36; C -1.16 0.30 2.18; C 4.22 6.35 2.77; N 3.63 5.31 1.91; C 3.01 4.28 2.74"}}, {"copies": 5, "per_nm²": 3.5, "each_further_copy_eV": {"rev-vdW-DF2": 1.07, "r²SCAN+rVV10": 1.34, "optB88-vdW": 0.92, "RPBE": 2.45, "range": "1.53 eV, 106% of their mean size (0.42 eV without RPBE)", "signs": "agree"}, "mean_of_all_copies_eV": {"rev-vdW-DF2": 0.57, "r²SCAN+rVV10": 0.76, "optB88-vdW": 0.51, "RPBE": 1.97}, "in_rev-vdW-DF2": {"copies_by_their_bonds": {"C to 1 Ti (×2); H to 1 Ti (×2); N to 3 Ti": 3, "N to 1 Si and 1 Ti": 2}, "bonds_to_the_slab_Å": {"C–Ti": "2.44 to 2.50", "H–Ti": "2.04 to 2.06", "N–Si": "1.91", "N–Ti": "2.16 to 2.35"}, "to_the_nearest_other_copy_Å": "3.25 to 4.01", "mean_bader_charge_e": -0.73, "work_function_eV": 2.83, "moment_of_the_cell_μB": {"clean": 2.07, "with_it": 1.26}, "largest_move_of_a_slab_atom_Å": 0.43, "structure_Å": "C 3.00 4.34 2.75; N 3.63 5.35 1.90; C 4.18 6.42 2.74; C 9.52 0.56 2.74; N 10.13 1.60 1.89; C 10.72 2.63 2.74; C -5.47 11.95 2.21; N -6.43 11.16 1.40; C -6.63 9.94 2.21; C 0.73 8.37 2.21; N -0.13 7.52 1.36; C -0.44 6.35 2.21; C 7.32 4.56 2.22; N 6.41 3.74 1.39; C 6.16 2.54 2.22"}}, {"copies": 6, "per_nm²": 4.2, "each_further_copy_eV": {"rev-vdW-DF2": 1.16, "r²SCAN+rVV10": 1.46, "optB88-vdW": 1.01, "RPBE": 2.59, "range": "1.58 eV, 102% of their mean size (0.45 eV without RPBE)", "signs": "agree"}, "mean_of_all_copies_eV": {"rev-vdW-DF2": 0.67, "r²SCAN+rVV10": 0.88, "optB88-vdW": 0.6, "RPBE": 2.08}, "in_rev-vdW-DF2": {"copies_by_their_bonds": {"C to 1 Ti (×2); H to 1 Ti (×2); N to 3 Ti": 3, "N to 1 Si and 1 Ti": 3}, "bonds_to_the_slab_Å": {"C–Ti": "2.46 to 2.47", "H–Ti": "2.05", "N–Si": "1.91", "N–Ti": "2.18 to 2.33"}, "to_the_nearest_other_copy_Å": "3.23", "mean_bader_charge_e": -0.73, "work_function_eV": 2.78, "moment_of_the_cell_μB": {"clean": 2.07, "with_it": 1.27}, "largest_move_of_a_slab_atom_Å": 0.4, "structure_Å": "C -1.16 0.36 2.21; N 0.00 -0.04 1.39; C 1.16 0.35 2.21; C 5.29 4.08 2.21; N 6.45 3.69 1.39; C 7.61 4.08 2.21; C -1.16 7.80 2.21; N 0.00 7.41 1.39; C 1.16 7.80 2.21; C 7.64 0.47 2.72; N 6.45 0.49 1.87; C 5.25 0.47 2.72; C 1.20 4.19 2.72; N 0.00 4.21 1.87; C -1.19 4.19 2.72; C 5.25 7.91 2.72; N 6.45 7.93 1.87; C 7.64 7.91 2.72"}}, {"copies": 7, "per_nm²": 4.9, "mean_of_all_copies_eV": {"rev-vdW-DF2": 0.92, "r²SCAN+rVV10": 1.12, "optB88-vdW": 0.81, "RPBE": 2.29}, "in_rev-vdW-DF2": {"copies_by_their_bonds": {"N to 1 Ti": 5, "C to 1 Ti (×2); H to 1 Ti (×2); N to 3 Ti": 2}, "bonds_to_the_slab_Å": {"C–Ti": "2.42 to 2.45", "H–Ti": "2.02 to 2.04", "N–Ti": "1.93 to 2.27"}, "to_the_nearest_other_copy_Å": "2.88 to 3.54", "mean_bader_charge_e": -0.54, "work_function_eV": 3.32, "moment_of_the_cell_μB": {"clean": 2.07, "with_it": 1.16}, "largest_move_of_a_slab_atom_Å": 0.92, "structure_Å": "C 8.24 6.32 2.78; N 8.26 5.04 2.10; C 8.43 3.97 3.07; C 1.98 1.98 3.13; N 2.25 0.70 2.51; C 2.68 -0.29 3.47; C 4.85 4.35 3.17; N 4.65 5.33 2.12; C 4.44 6.64 2.71; C 5.27 11.81 2.23; N 6.18 10.98 1.41; C 6.29 9.74 2.20; C 7.93 0.83 2.77; N 6.75 1.28 2.06; C 5.59 0.91 2.85; C 1.12 8.12 2.14; N -0.02 7.60 1.37; C -1.19 7.90 2.22; C -1.24 4.26 2.93; N -0.06 4.85 2.33; C 0.95 5.09 3.34"}}, {"copies": 8, "per_nm²": 5.6, "mean_of_all_copies_eV": {"rev-vdW-DF2": 1.2, "r²SCAN+rVV10": 1.39, "optB88-vdW": 1.09, "RPBE": 2.64}, "in_rev-vdW-DF2": {"copies_by_their_bonds": {"N to 1 Ti": 5, "C to 1 Ti (×2); H to 1 Ti (×2); N to 3 Ti": 2, "N to 1 Si": 1}, "bonds_to_the_slab_Å": {"C–Ti": "2.38 to 2.45", "H–Ti": "1.99 to 2.05", "N–Si": "1.80", "N–Ti": "1.95 to 2.31"}, "to_the_nearest_other_copy_Å": "2.83 to 3.07", "work_function_eV": 3.34, "moment_of_the_cell_μB": {"clean": 2.07, "with_it": 1.18}, "largest_move_of_a_slab_atom_Å": 0.76, "structure_Å": "C -1.30 7.99 2.17; N -0.14 7.59 1.36; C 1.00 8.16 2.10; C 7.28 0.75 2.73; N 6.30 1.60 2.10; C 5.33 2.02 3.09; C 3.39 4.55 2.80; N 4.62 4.91 2.12; C 5.52 5.52 3.09; C 0.34 5.33 3.62; N -0.30 4.90 2.40; C -1.40 4.04 2.80; C 8.61 6.16 2.74; N 8.37 4.90 2.06; C 8.44 3.78 2.99; C 1.95 1.48 3.42; N 2.47 0.73 2.29; C 3.41 -0.31 2.71; C 5.62 12.04 2.14; N 6.38 11.07 1.33; C 6.66 9.90 2.20; C 3.33 10.31 3.48; N 3.67 9.39 2.41; C 4.00 8.10 2.97"}}, {"copies": 9, "per_nm²": 6.3, "each_further_copy_eV": {"rev-vdW-DF2": 3.97, "r²SCAN+rVV10": 4.02, "optB88-vdW": 3.77, "RPBE": 5.96, "range": "2.19 eV, 49% of their mean size (0.25 eV without RPBE)", "signs": "agree"}, "mean_of_all_copies_eV": {"rev-vdW-DF2": 1.51, "r²SCAN+rVV10": 1.68, "optB88-vdW": 1.39, "RPBE": 3.01}, "in_rev-vdW-DF2": {"copies_by_their_bonds": {"N to 1 Ti": 6, "C to 1 Ti; N to 1 Ti": 2, "C to 1 Ti; H to 1 Ti; N to 1 Si and 1 Ti": 1}, "bonds_to_the_slab_Å": {"C–Ti": "2.50 to 2.61", "H–Ti": "2.14", "N–Si": "1.86", "N–Ti": "1.94 to 2.16"}, "to_the_nearest_other_copy_Å": "2.86 to 3.06", "mean_bader_charge_e": -0.52, "work_function_eV": 3.48, "moment_of_the_cell_μB": {"clean": 2.07, "with_it": 1.15}, "largest_move_of_a_slab_atom_Å": 0.65, "structure_Å": "C 6.91 8.69 3.42; N 6.13 8.69 2.20; C 4.91 7.98 2.54; C 11.39 2.07 2.88; N 11.14 0.87 2.12; C 10.76 -0.17 3.05; C -2.55 9.87 2.90; N -1.81 8.92 2.12; C -1.22 7.99 3.06; C 1.20 0.39 3.08; N 1.98 1.27 2.23; C 2.83 2.04 3.10; C 1.95 7.39 2.94; N 1.61 8.41 1.97; C 1.36 9.70 2.60; C 0.98 4.31 2.61; N -0.23 5.05 2.31; C -0.98 5.13 3.55; C 4.28 4.90 3.55; N 4.78 4.76 2.20; C 6.18 4.48 2.29; C 5.75 1.26 2.83; N 6.93 1.56 2.05; C 8.05 1.65 2.95; C 9.26 4.40 2.18; N 9.24 5.68 1.49; C 8.71 6.77 2.30"}}, {"copies": 10, "per_nm²": 6.9, "mean_of_all_copies_eV": {"rev-vdW-DF2": 1.95, "r²SCAN+rVV10": 2.16, "optB88-vdW": 1.85, "RPBE": 3.52}, "in_rev-vdW-DF2": {"copies_by_their_bonds": {"N to 1 Ti": 5, "C to 1 Ti (×2); H to 1 Ti (×2); N to 3 Ti": 2, "N to 1 Si": 1, "C to 2 Ti; H to 1 Ti (×2); N to 1 Si and 2 Ti": 1, "N to 1 Si and 1 Ti": 1}, "bonds_to_the_slab_Å": {"C–Ti": "2.32 to 2.48", "H–Ti": "1.86 to 2.02", "N–Si": "1.85 to 1.98", "N–Ti": "2.02 to 2.43"}, "to_the_nearest_other_copy_Å": "2.62 to 2.89", "mean_bader_charge_e": -0.63, "work_function_eV": 3.17, "moment_of_the_cell_μB": {"clean": 2.07, "with_it": 1.03}, "largest_move_of_a_slab_atom_Å": 1.18, "structure_Å": "C -1.59 7.96 2.08; N -0.31 7.70 1.39; C 0.68 8.54 2.05; C 6.92 1.16 3.70; N 6.41 0.86 2.37; C 5.18 0.15 2.63; C 4.83 3.81 3.95; N 5.13 4.76 2.91; C 5.77 5.88 3.54; C -0.37 5.98 3.96; N -0.41 5.21 2.72; C -0.52 3.84 3.20; C 8.36 7.22 2.22; N 8.73 5.84 2.09; C 9.25 5.35 3.35; C 1.84 1.44 3.74; N 2.20 0.51 2.70; C 2.61 -0.70 3.40; C 5.50 11.84 2.16; N 6.34 11.00 1.29; C 6.61 9.75 2.02; C 2.60 10.46 3.09; N 3.55 9.57 2.49; C 4.23 8.92 3.59; C 9.43 2.57 2.36; N 8.38 2.89 1.38; C 7.18 3.49 1.88; C 2.78 6.42 2.80; N 2.76 5.40 1.77; C 2.37 4.12 2.35"}}], "denser_layers": "The search stopped once further copies bound over 3.5 eV more weakly than a lone one on PET-MAD. Beyond 8 in the cell further copies bind over 3.5 eV more weakly than a lone one in rev-vdW-DF2, so those rows are forced packings. A real layer may saturate well before that, or take up more by rebuilding the face further.", "whether_the_methods_agree_on_further_copies": {"margin_eV": 0.05, "on_each_member's_sign": {"agree": 7, "disagree": 0}, "on_each_pair's_order": {"agree": 20, "disagree": 0, "too_close_to_tell": 1}}, "doubts": ["Some of these results are doubtful; see the notes after them."], "notes_on_the_results": {"doubts": ["The layer of 1 has no spin in r²SCAN+rVV10, which would make the slab a stronger magnet. Its energy includes rev-vdW-DF2's change with spin less the clean slab's, of -0.03 eV.", "The layer of 1 had the program's warning on its electronic state: unconfirmed state.", "The layer of 2 has no spin in r²SCAN+rVV10, which would make the slab a stronger magnet. Its energy includes rev-vdW-DF2's change with spin less the clean slab's, of -0.03 eV.", "The layer of 2 had the program's warning on its electronic state: unconfirmed state.", "The layer of 3 has no spin in r²SCAN+rVV10, which would make the slab a stronger magnet. Its energy includes rev-vdW-DF2's change with spin less the clean slab's, of -0.01 eV.", "The layer of 3 had the program's warning on its electronic state: unconfirmed state.", "The layer of 4 has no spin in r²SCAN+rVV10, which would make the slab a stronger magnet. Its energy includes rev-vdW-DF2's change with spin less the clean slab's, of -0.01 eV.", "The layer of 4 had the program's warning on its electronic state: unconfirmed state.", "The layer of 5 has no spin in r²SCAN+rVV10, which would make the slab a stronger magnet. Its energy includes rev-vdW-DF2's change with spin less the clean slab's, of -0.01 eV.", "The layer of 5 had the program's warning on its electronic state: unconfirmed state.", "The layer of 6 has no spin in r²SCAN+rVV10, which would make the slab a stronger magnet. Its energy includes rev-vdW-DF2's change with spin less the clean slab's, of -0.01 eV.", "The layer of 7 has no spin in r²SCAN+rVV10, which would make the slab a stronger magnet. Its energy includes rev-vdW-DF2's change with spin less the clean slab's, of -0.01 eV.", "The layer of 8 has no spin in r²SCAN+rVV10, which would make the slab a stronger magnet. Its energy includes rev-vdW-DF2's change with spin less the clean slab's, of -0.01 eV.", "The layer of 8 had the program's warning on its electronic state: unconfirmed state.", "The layer of 9 has no spin in r²SCAN+rVV10, which would make the slab a stronger magnet. Its energy includes rev-vdW-DF2's change with spin less the clean slab's, of -0.02 eV.", "The layer of 10 has no spin in r²SCAN+rVV10, which would make the slab a stronger magnet. Its energy includes rev-vdW-DF2's change with spin less the clean slab's, of 0.00 eV.", "With 7, 10 in the cell, atoms of the slab move by up to 1.2 Å, which the listed structures don't show. So those energies include a lifting of atoms or a rebuilding of the face, which wasn't searched for itself. They can lie several eV a cell above the lowest, so no further copy's energy is listed between such a row and the next."]}, "run_times": ["a search for a fragment's layers with the learned potential PET-MAD (180 atoms): 4,267 s on 16 vCPUs (AMD EPYC).", "anneals by molecular dynamics, and relaxations with a learned potential, and not DFT, 10 runs (99 to 180 atoms): 103 to 130 s each on one shared H100.", "relaxations with a learned potential, and not DFT, 10 runs (99 to 180 atoms): 2 to 5 s each on one shared H100.", "rev-vdW-DF2 relaxation of a slab in our DFT code, 38 runs (90 to 180 atoms): 360 to 3,240 s each on 16 vCPUs (AMD EPYC, Intel Xeon).", "rev-vdW-DF2 single point on a slab in our DFT code, with a search for lower electronic states, 14 runs (90 to 180 atoms): 38 to 9,352 s each on 16 vCPUs (AMD EPYC, Intel Xeon).", "r²SCAN+rVV10 single point on a slab in our DFT code, with a search for lower electronic states, 11 runs (90 to 180 atoms): 182 to 759 s each on 16 vCPUs (AMD EPYC, Intel Xeon).", "optB88-vdW single point on a slab in our DFT code, with a search for lower electronic states, 2 runs (90 to 99 atoms): 889 to 1,334 s each on 16 vCPUs (AMD EPYC).", "RPBE single point on a slab in our DFT code, with a search for lower electronic states, 2 runs (90 to 99 atoms): 1,175 to 1,376 s each on 16 vCPUs (AMD EPYC, Intel Xeon).", "rev-vdW-DF2 single point on a slab in our DFT code, with a search for lower electronic states, 9 runs (108 to 180 atoms): 706 to 1,808 s each on 32 vCPUs (AMD EPYC, Intel Xeon).", "optB88-vdW single point on a slab in our DFT code, with a search for lower electronic states, 9 runs (108 to 180 atoms): 430 to 1,452 s each on 32 vCPUs (AMD EPYC, Intel Xeon).", "RPBE single point on a slab in our DFT code, with a search for lower electronic states, 9 runs (108 to 180 atoms): 537 to 2,279 s each on 32 vCPUs (AMD EPYC, Intel Xeon)."]}